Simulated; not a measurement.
{"material": "WSiGeN₄ (N–Si–N–W–N–Ge–N from the bottom) on WSi₂N₄, parallel", "series": ["One layer on WSi₂N₄, parallel, on a common lattice: the upper layer changes", "WSiGeN₄ (N–Si–N–W–N–Ge–N from the bottom) on one layer, parallel, on a common lattice: the lower layer changes"], "method": "Plane-wave PAW DFT in VASP, with static nuclei and a dipole correction, for a free-standing stack. It's relaxed in r²SCAN+rVV10 at 550 eV and 15×15 k-points, and again in each of rev-vdW-DF2, optB86b-vdW and LDA, on that method's own lattice. The layers are strained to one lattice, at which their tensions cancel, so there is no moiré. HSE06-D3(BJ) gives single points on the r²SCAN+rVV10 structures, at 450 eV and 6×6 k-points. Levels are generalised Kohn–Sham ones, on the mesh and the lines of symmetry, or for HSE06 on its mesh and at the main method's edges and valleys. Spin–orbit coupling is left out unless it's named, and starts with spin were tried in r²SCAN+rVV10. Each layer's type of structure is assumed, and it may never have been made in that form. The whole upper layer is shifted along the cell's long diagonal, and at each shift only its mean place in the plane is held. Each stacking keeps its symmetry, which in the hollows is threefold. Barriers and stresses are read from a Fourier series through those energies and slopes. Real bilayers switch by moving their walls, so the barrier gives no coercive field. The FFT grids are set by hand, so that compared runs share them, and VASP warns wherever one is under its accurate size.", "definitions": "In the eclipsed stacking the facing anions lie over each other, and the hollow ones are a third and two thirds of the cell's long diagonal from it. A stacking's letters are its planes' sites from the bottom, with capitals for the anions and a space between layers. Two layers are parallel if the sites run the same way from the first plane of each to its second. The binding energy is against the layers alone on the same lattice, per area of one interface, and a spacing is between the facing planes of atoms. The potential's step is the electrostatic potential in the vacuum above less that below, and so is positive where the dipole points up. An electron's vacuum level is that much higher below than above. The polarisation is the dipole per area, which is ε₀ times the step. The moved electrons are those that cross the middle of a gap as the layers are put together.", "known_errors": ["Against measurements, r²SCAN+rVV10's mean absolute error, as a share of their mean, is 16% for the steps of BN's and four dichalcogenides' parallel stacks of 2 to 6 layers (chiefly Wang et al., arXiv:2108.07659, and Cao et al., arXiv:2407.20303; 14 values, mostly too low; 18% in changes between like cases, with 13 of 16 the right way; mark met); 2.8% for a BN bilayer's steps up to 1.7 GPa (arXiv:2609.30491; 5 values, mostly too high; 13% in changes between like cases, with 10 of 10 the right way; mark met); 6% for the splittings at K between the layers of WSe₂ (2 values; 36% in changes between like cases, with 1 of 1 the right way; mark met); 7% for bilayers' shear modes (10 values, mostly too low; 29% in changes between like cases, with 4 of 4 the right way; mark met); 6% for their breathing modes (7 values, mostly too low; 48% in changes between like cases, with 5 of 5 the right way; mark met); 51% for a shear wall's width in WS₂ (Weston et al., arXiv:1911.12664, who don't define it; 1 value, too high; mark missed); 0.3% for hexagonal layers' lattice constants, against their bulk crystals' (11 values, mostly too high; 2.2% in changes between like cases, with 53 of 53 the right way; mark met); 1.6% for the distances between layers' middles, against their bulk crystals' (13 values, mostly too high; 3.4% in changes between like cases, with 67 of 67 the right way; mark met). The marks are our own, and were set beforehand.", "Barriers and binding energies weren't checked against measurements. In an early sample of these bilayers, the bridge's energy differs from the RPA's by 6% (40 cases, and 30% at worst) in r²SCAN+rVV10, and by 77% (40 cases, mostly above, and 124% at worst) in HSE06-D3(BJ). Neither the RPA nor HSE06-D3(BJ) has its own spacings, on which that energy depends steeply.", "The LDA has no long-range dispersion. Its binding energies in an early sample of bilayers differ from r²SCAN+rVV10's by 34% (144 cases, mostly below, and 50% at worst).", "In an early sample, Quantum ESPRESSO differs from VASP by 7% (47 cases, mostly below, and at worst −9.9 against +1.9 mV) in the step, and 11% (56 cases, mostly below, and 18% at worst) in the bridge's energy. Each such percentage is the sum of the differences' sizes over the sum of the values'. A later case can differ by more than the sample's worst.", "A Janus layer's own step differs between the codes through Quantum ESPRESSO's potentials, which were made for PBE. In one MoSSe layer its step is 11% under VASP's with PseudoDojo's and 5% over with SG15's, while harder potentials move VASP's by under 2%.", "Band edges and gaps weren't checked against measurements. These methods' gaps, HSE06's included, are usually under a free layer's quasiparticle gap."], "layers_from_the_bottom": [{"layer": "WSi₂N₄", "structure": "of MoSi₂N₄'s type", "r²SCAN+rVV10": {"own_lattice_constant_A": 2.895, "strain_percent": 0.82, "size_of_its_own_step_V": 0.0}}, {"layer": "WSiGeN₄ (N–Si–N–W–N–Ge–N from the bottom)", "structure": "of MoSi₂N₄'s type", "r²SCAN+rVV10": {"own_lattice_constant_A": 2.945, "strain_percent": -0.88, "size_of_its_own_step_V": 0.553}}], "symmetry": "The two hollow stackings aren't related by symmetry, so they can differ in energy, and their dipoles needn't be opposite.", "lattice_constant_A": {"r²SCAN+rVV10": 2.919, "rev-vdW-DF2": 2.933, "optB86b-vdW": 2.932, "LDA": 2.908}, "binding_energy_in_the_lower_hollow_meV_per_A2": {"r²SCAN+rVV10": 27.28, "LDA": 9.92}, "stackings": {"first hollow": {"sites": "AbBcBbA BcCaCcB", "spacing_A": {"r²SCAN+rVV10": 2.999, "rev-vdW-DF2": 2.998, "optB86b-vdW": 2.99, "LDA": 2.995}, "potential's_step_mV": {"r²SCAN+rVV10": -410.3, "rev-vdW-DF2": -392.9, "optB86b-vdW": -388.3, "LDA": -384.2, "HSE06-D3(BJ)": -419.6}, "upward_force_left_on_the_upper_layer_eV_per_A_per_cell": {"HSE06-D3(BJ)": -0.08}, "electrons_moved_up_1e12_per_cm2": {"r²SCAN+rVV10": [-2.9]}, "shear_mode_of_rigid_layers_per_cm": {"r²SCAN+rVV10": 15.3, "rev-vdW-DF2": 14.7, "optB86b-vdW": 14.8, "LDA": 14.1}, "breathing_mode_of_rigid_layers_per_cm": {"r²SCAN+rVV10": 27.3, "rev-vdW-DF2": 26.3, "optB86b-vdW": 26.6, "LDA": 22.8}, "gap_eV": {"r²SCAN+rVV10": 1.876, "rev-vdW-DF2": 1.701, "rev-vdW-DF2 with spin–orbit coupling": 1.674, "optB86b-vdW": 1.706, "LDA": 1.681, "HSE06": 2.336}, "valence_and_conduction_edges_against_the_vacuum_above_eV": {"r²SCAN+rVV10": [-5.532, -3.657], "rev-vdW-DF2": [-5.655, -3.953], "rev-vdW-DF2 with spin–orbit coupling": [-5.671, -3.997], "optB86b-vdW": [-5.611, -3.905], "LDA": [-5.628, -3.947], "HSE06": [-5.872, -3.536]}, "their_places": {"r²SCAN+rVV10": ["Γ, with 94% and 6% on the layers from the bottom", "K, with 0% and 100% on the layers from the bottom"], "rev-vdW-DF2 with spin–orbit coupling": ["Γ, with 95% and 5% on the layers from the bottom", "K, with 0% and 100% on the layers from the bottom"], "HSE06": ["Γ, with 91% and 9% on the layers from the bottom", "K, with 0% and 100% on the layers from the bottom"]}}, "second hollow": {"sites": "AbBcBbA CaAbAaC", "energy_over_the_first_hollow_meV_per_cell": {"r²SCAN+rVV10": 0.03, "rev-vdW-DF2": 0.04, "optB86b-vdW": 0.04, "LDA": 0.03, "HSE06-D3(BJ)": 0.06}, "spacing_A": {"r²SCAN+rVV10": 3.0, "rev-vdW-DF2": 2.998, "optB86b-vdW": 2.99, "LDA": 2.996}, "potential's_step_mV": {"r²SCAN+rVV10": -698.0, "rev-vdW-DF2": -696.6, "optB86b-vdW": -695.0, "LDA": -692.5, "HSE06-D3(BJ)": -697.2}, "upward_force_left_on_the_upper_layer_eV_per_A_per_cell": {"HSE06-D3(BJ)": -0.08}, "electrons_moved_up_1e12_per_cm2": {"r²SCAN+rVV10": [2.91]}, "shear_mode_of_rigid_layers_per_cm": {"r²SCAN+rVV10": 15.3, "rev-vdW-DF2": 14.7, "optB86b-vdW": 14.8, "LDA": 14.1}, "breathing_mode_of_rigid_layers_per_cm": {"r²SCAN+rVV10": 27.2, "rev-vdW-DF2": 26.2, "optB86b-vdW": 26.6, "LDA": 22.7}, "gap_eV": {"r²SCAN+rVV10": 1.889, "rev-vdW-DF2": 1.732, "rev-vdW-DF2 with spin–orbit coupling": 1.702, "optB86b-vdW": 1.735, "LDA": 1.706, "HSE06": 2.326}, "valence_and_conduction_edges_against_the_vacuum_above_eV": {"r²SCAN+rVV10": [-5.677, -3.788], "rev-vdW-DF2": [-5.827, -4.095], "rev-vdW-DF2 with spin–orbit coupling": [-5.84, -4.138], "optB86b-vdW": [-5.783, -4.048], "LDA": [-5.798, -4.092], "HSE06": [-5.985, -3.659]}, "their_places": {"r²SCAN+rVV10": ["Γ, with 7% and 93% on the layers from the bottom", "K, with 100% and 0% on the layers from the bottom"], "rev-vdW-DF2 with spin–orbit coupling": ["0.03 of the way from Γ to K, with 7% and 93% on the layers from the bottom", "K, with 100% and 0% on the layers from the bottom"], "HSE06": ["Γ, with 4% and 96% on the layers from the bottom", "K, with 100% and 0% on the layers from the bottom"]}}, "bridge": {"sites": "midway between the hollows", "energy_over_the_first_hollow_meV_per_cell": {"r²SCAN+rVV10": 13.57, "LDA": 10.85, "HSE06-D3(BJ)": 18.84}, "spacing_A": {"r²SCAN+rVV10": 3.083, "LDA": 3.104}, "potential's_step_mV": {"r²SCAN+rVV10": -555.1, "LDA": -537.6, "HSE06-D3(BJ)": -558.5}, "upward_force_left_on_the_upper_layer_eV_per_A_per_cell": {"HSE06-D3(BJ)": -0.073}}, "eclipsed": {"sites": "AbBcBbA AbBcBbA", "energy_over_the_first_hollow_meV_per_cell": {"r²SCAN+rVV10": 67.52, "rev-vdW-DF2": 60.41, "optB86b-vdW": 62.01, "LDA": 44.67, "HSE06-D3(BJ)": 94.14}, "spacing_A": {"r²SCAN+rVV10": 3.496, "rev-vdW-DF2": 3.497, "optB86b-vdW": 3.48, "LDA": 3.645}, "potential's_step_mV": {"r²SCAN+rVV10": -554.3, "rev-vdW-DF2": -545.0, "optB86b-vdW": -542.3, "LDA": -537.6, "HSE06-D3(BJ)": -560.1}, "upward_force_left_on_the_upper_layer_eV_per_A_per_cell": {"HSE06-D3(BJ)": -0.062}}}, "sliding_between_the_hollows": {"change_in_the_step_from_the_first_to_the_second_mV": {"r²SCAN+rVV10": -287.7, "rev-vdW-DF2": -303.7, "optB86b-vdW": -306.7, "LDA": -308.3, "HSE06-D3(BJ)": -277.6}, "half_the_change_in_polarisation_pC_per_m": {"r²SCAN+rVV10": 1.274, "rev-vdW-DF2": 1.345, "optB86b-vdW": 1.358, "LDA": 1.365, "HSE06-D3(BJ)": 1.229}, "methods_agree_on_that_change's_sign": "yes", "methods_agree_on_the_lower_hollow": "too small to tell", "barrier_from_the_lower_hollow_meV_per_cell": {"r²SCAN+rVV10": 13.57, "LDA": 10.85}, "barrier_from_the_lower_hollow_meV_per_A2": {"r²SCAN+rVV10": 1.84, "LDA": 1.482}, "barrier_from_the_higher_hollow_meV_per_cell": {"r²SCAN+rVV10": 13.54, "LDA": 10.82}, "largest_shear_stress_out_of_the_lower_hollow_MPa": {"r²SCAN+rVV10": 551.0, "rev-vdW-DF2": 493.0, "optB86b-vdW": 503.0, "LDA": 446.0}}, "r²SCAN+rVV10_along_the_long_diagonal": {"shift_from_the_eclipsed_stacking_A": [0.0, 0.843, 1.685, 2.106, 2.528, 2.949, 3.37, 4.213], "energy_meV_per_cell": [67.52, 40.41, 0.0, 7.43, 13.57, 7.44, 0.03, 40.42], "spacing_A": [3.496, 3.271, 2.999, 3.039, 3.083, 3.039, 3.0, 3.271], "potential's_step_mV": [-554.3, -526.1, -410.3, -457.4, -555.1, -649.6, -698.0, -581.8]}, "r²SCAN+rVV10_structure_in_the_first_hollow": {"cell_A": [[2.5278, -1.4594, 0.0], [2.5278, 1.4594, 0.0], [0.0, 0.0, 32.0]], "fractional_positions": {"N": "0.0000 0.0000 0.2324; 0.3333 0.3333 0.3017; 0.3333 0.3333 0.3797; 0.0000 0.0000 0.4490; 0.3333 0.3333 0.5427; 0.6667 0.6667 0.6119; 0.6667 0.6667 0.6898; 0.3333 0.3333 0.7676", "Si": "0.3333 0.3333 0.2475; 0.3333 0.3333 0.4340; 0.6667 0.6667 0.5577", "W": "0.6667 0.6667 0.3407; 0.0000 0.0000 0.6509", "Ge": "0.6667 0.6667 0.7476"}}, "run_times": ["r²SCAN+rVV10 relaxation in VASP, 16 runs (7 to 14 atoms): 112 to 2,636 s each on 16 vCPUs (AMD EPYC, Intel Xeon).", "r²SCAN+rVV10 relaxation in VASP, 6 runs (14 atoms): 700 to 1,728 s each on 32 vCPUs (AMD EPYC).", "r²SCAN+rVV10 single point and bands in VASP, 2 runs (14 atoms): 526 to 545 s each on 32 vCPUs (AMD EPYC).", "r²SCAN+rVV10 single points in VASP, 2 runs (14 atoms): 1,579 to 1,985 s each on 16 vCPUs (AMD EPYC).", "rev-vdW-DF2 relaxation in VASP, 6 runs (7 atoms): 92 to 386 s each on 8 vCPUs (AMD EPYC).", "rev-vdW-DF2 relaxation in VASP, 12 runs (7 to 14 atoms): 170 to 1,595 s each on 16 vCPUs (AMD EPYC, Intel Xeon).", "rev-vdW-DF2 single point and bands in VASP, 2 runs (14 atoms): 271 to 362 s each on 32 vCPUs (AMD EPYC, Intel Xeon).", "rev-vdW-DF2 single point and bands with spin–orbit coupling in VASP, 2 runs (14 atoms): 1,678 to 2,421 s each on 32 vCPUs (AMD EPYC).", "rev-vdW-DF2 single points in VASP, 2 runs (14 atoms): 713 to 719 s each on 16 vCPUs (AMD EPYC, Intel Xeon).", "optB86b-vdW relaxation in VASP, 6 runs (7 atoms): 65 to 427 s each on 8 vCPUs (AMD EPYC).", "optB86b-vdW relaxation in VASP, 12 runs (7 to 14 atoms): 243 to 2,651 s each on 16 vCPUs (AMD EPYC, Intel Xeon).", "optB86b-vdW single point and bands in VASP, 2 runs (14 atoms): 160 to 263 s each on 32 vCPUs (AMD EPYC, Intel Xeon).", "optB86b-vdW single points in VASP, 2 runs (14 atoms): 477 to 620 s each on 16 vCPUs (AMD EPYC).", "LDA relaxation in VASP, 6 runs (7 atoms): 65 to 341 s each on 8 vCPUs (AMD EPYC).", "LDA relaxation in VASP, 13 runs (7 to 14 atoms): 121 to 2,423 s each on 16 vCPUs (AMD EPYC, Intel Xeon).", "LDA single point and bands in VASP, 2 runs (14 atoms): 160 to 175 s each on 32 vCPUs (AMD EPYC, Intel Xeon).", "LDA single points in VASP, 2 runs (14 atoms): 488 to 612 s each on 16 vCPUs (AMD EPYC).", "HSE06-D3(BJ) single point in VASP, 4 runs (14 atoms): 881 to 2,106 s each on 32 vCPUs (AMD EPYC).", "r²SCAN+rVV10 single points with spin in VASP, 2 runs (14 atoms): 801 to 1,460 s each on 16 vCPUs (AMD EPYC).", "r²SCAN+rVV10 single points of the layers, together and alone, in VASP, 2 runs (14 atoms): 461 to 531 s each on 16 vCPUs (AMD EPYC)."]}